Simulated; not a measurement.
{"property": "hyperfine couplings of a paramagnetic defect, as ESR and ENDOR would see them", "host": "silicon", "formula": "Si", "defect": "Tc on a site of Si", "symbol": "Tc_Si", "charge": 0, "spin_S": "1/2", "method": "Every coupling is calculated by DFT, and not measured, in the plane-wave PAW program VASP 6.6.1 (a patched build), with the tensors as in Szász, Hornos, Marsman and Gali (Phys. Rev. B 88, 075202). Each is under its method's name: the screened hybrid HSE06; DD-PBE0, an unscreened hybrid with a share of 1/ε∞ = 0.089 of exact exchange (with ε∞ from HSE06 in our DFT code); the meta-GGA r²SCAN; or the GGA PBEsol. With less exact exchange a trapped carrier tends to spread further. The cell has 216 sites, on r²SCAN's lattice from our DFT code, with the Γ point alone, a cutoff of 400 eV and the PAW files Si_GW and Tc_sv_GW. The starting structure and the spin came from an earlier search over sites, shapes and spins, in r²SCAN and HSE06 in our DFT code. HSE06 relaxed it at that spin, aiming at forces under 0.05 eV/Å. Each method was then made self-consistent at that one structure and spin, from HSE06's orbitals. To show the one k-point's error, which is probably smaller in the hybrids, PBEsol was also run on a 2×2×2 Monkhorst–Pack mesh. The contact term includes VASP's perturbative term for the core's polarisation at Tc, which VASP finds with a GGA's potential in every method. It leaves out the frozen core's polarisation at Si. The calculation is scalar-relativistic, with no spin–orbit coupling, and so has no g shift and no orbital term. It has no vibrations either. Nuclear spins, moments and abundances are from EasySpin's table, after Stone (IAEA INDC(NDS)-0658 and 0650).", "lab_check": "For transition-metal guests' own nuclei, the method missed its check against 28 measured couplings: HSE06's median error in a coupling's size was 39%, with 8 within 30%. DD-PBE0's was 39%, r²SCAN's 51% and PBEsol's 48%. Even the 16 d³ and d⁵ ions of V to Fe, which have little orbital moment, were all too small in size in HSE06, by 30 to 57%. The 5 d⁷ and d⁸ ions of Co, Ni and Cu, whose orbital term is left out, were all too large, by 15 to 216%. For nuclei other than transition-metal guests' own, the method passed its check against 73 measured couplings of 45 centres: HSE06's median error in a coupling's size was 7%, with 65 within 30%. DD-PBE0's was 7%, r²SCAN's 10% and PBEsol's 19%. HSE06's median error in 16 measured quadrupole couplings' sizes was 8%, and 58 of 71 centres had the point group of their source's model. Signs weren't checked, and many of the measured values were read from abstracts or from others' tables. Another 8 measured centres have no finished calculation.", "known_error": "In tests in HSE06 on a few centres, the largest coupling of the atom with the most spin changed by up to 7% in a cell twice as large (5 centres, in SiC, AlN, Si₃N₄ and HfO₂), by up to 3% with a higher cutoff and finer grids (9 centres), and by under 1% when relaxed further (10). In the first two of those tests, weaker couplings changed by up to 11% and 6%. All of those were at the Γ point. For five more centres in smaller cells of InGaZnO₄, In₂O₃ and ZnO, three of them at a mean-value point, the higher cutoff and finer grids changed none by over 4%. In narrower gaps the spin reaches further, and the errors are larger: for Se⁺ in Si, in PBEsol, 512 sites on a mesh changed the nearest Si's coupling by about 20%, and a weaker one by over a factor of two. Each PAW file was tested on a few small radicals or free ions, against all-electron X2C in PySCF in the same functional, with the coupling's operator by our own code. Each isotope below has VASP's error in a for the worst test with s-like spin, and for the worst with pure p or d spin, whose a comes from polarisation alone, where there was such a test. Those errors are percentages of the all-electron HSE06 value, and a positive one lies on the side away from zero. With p or d spin, much of r²SCAN's and PBEsol's difference from HSE06 in a is this error in the core's treatment, so b and the atoms' spins compare the functionals more fairly. The field gradients weren't tested in that way. Quadrupole couplings of B, Zn, Ga, Ge and In may be somewhat off. Searching 47 defects again, with three times the random moves, found a state that was over 0.1 eV lower at 5 of their 154 stable charges (3%), all in oxides.", "definitions": "Couplings are for H = S·A·I, with the state's whole spin S, and include the sign of the isotope's magnetic moment. The isotropic part a is the contact term. The axial part b is half of the dipolar principal value of largest size, so an axial tensor has a + 2b along its axis and a − b across it. At g = 2, 28.0 MHz splits a line by 1 mT. Vzz is the electric field gradient's principal value of largest size, and η is |Vxx − Vyy|/|Vzz|. In the methods other than HSE06, b and Vzz are from the principal values whose axes lie nearest to HSE06's. An atom's spin is the net spin, in electrons, of all the space that is nearer to it than to any other atom, so a vacancy's is shared among its neighbours. The parts by angular momentum are those within its PAW sphere, which misses much of a diffuse orbital and can take in some of a neighbour's. Places are in Å from the defect's middle. They and the axes are in the Cartesian frame of the primitive cell below. A small v is a vacancy.", "notes": ["In PBEsol most of the spin has spread or moved to other atoms than HSE06's, as when the level falls in a band, so the values there aren't of the same state.", "In PBEsol and PBEsol on the mesh a level is partly filled, or a filled one lies above an empty one, so there the state isn't a gapped ground state at this spin.", "Spin lies in the d shell of Tc. Except in high-spin d⁵ and octahedral d³, the missing orbital term can change its couplings by up to a factor of three, or even their sign."], "structure_in_HSE06": {"in_words": "One Tc lies on a 4-fold site of Si, with 4 Si at 2.37 Å.", "atoms_as_element_x_y_z_spin": ["Tc 0.00 0.00 0.00 0.98", "Si 1.35 1.37 1.38 -0.01", "Si 1.35 -1.39 -1.37 -0.01", "Si -1.38 1.36 -1.37 -0.01", "Si -1.37 -1.37 1.37 -0.01"]}, "spin_on_all_atoms_by_element": {"HSE06": {"Si": 0.02, "Tc": 0.98}, "DD-PBE0": {"Si": 0.14, "Tc": 0.86}, "r²SCAN": {"Si": 0.1, "Tc": 0.9}, "PBEsol": {"Si": 0.98, "Tc": 0.02}, "PBEsol on the mesh": {"Si": 0.41, "Tc": 0.59}}, "isotopes": {"⁹⁹Tc": {"I": "9/2", "γ/2π_MHz/T": 9.629, "Q_barn": -0.129, "natural_abundance_percent": 0.0, "tests_on_radicals": {"with pure d spin": {"all_electron_a_in_HSE06_MHz": -621, "VASP's_error_percent": {"HSE06": 1, "r²SCAN": 2, "PBEsol": 0}}}}, "²⁹Si": {"I": "1/2", "γ/2π_MHz/T": -8.465, "natural_abundance_percent": 4.6832, "tests_on_radicals": {"with s-like spin": {"all_electron_a_in_HSE06_MHz": -416, "VASP's_error_percent": {"HSE06": 1, "r²SCAN": -5, "PBEsol": 2}}, "with pure p spin": {"all_electron_a_in_HSE06_MHz": -145, "VASP's_error_percent": {"HSE06": 3, "r²SCAN": -15, "PBEsol": 8}}, "VASP's_error_in_b_in_HSE06_percent": -1}}}, "about_the_shells": "No symmetry was imposed on the runs. The approximate point group has those of the crystal's operations that keep the nearby atoms within 0.07 Å (0.2 Å in a flexible network, if its bonds match), and the main spins and their couplings within 15%, in HSE06 or on a mesh if one was run. Spins and tensors are averaged over it, since the supercell and its k-point often have less symmetry than the defect. Where they split like nuclei by more than that, the group found is too low. A shell is the nuclei of one element that lie about as far from the defect's middle and whose principal values match within about 5% of the largest, by symmetry or by chance. Its values are their mean, and its place, neighbours and axis are those of one of them. Only the defect's own atoms, those with the most spin and the most strongly coupled are given, and none that lies nearly as close to the defect's image in the next cell. The values are for one frozen structure, whose spin can be gathered on fewer atoms than ESR finds. A real centre that hops or tunnels between like distortions shows their average, and one on another of the host's sites may differ.", "approximate_point_group": "D2d", "shells": [{"nucleus": "⁹⁹Tc", "count": 1, "role": "the defect's own and the one with the most spin in HSE06", "place_Å": "0.00 0.00 0.00", "neighbours": "4 Si at 2.37 Å", "spin_on_each_atom": {"HSE06": 0.979, "DD-PBE0": 0.861, "r²SCAN": 0.895, "PBEsol": 0.019, "PBEsol on the mesh": 0.594}, "spin_in_its_sphere_in_HSE06": {"s": 0.007, "p": -0.004, "d": 0.806}, "isotropic_a_MHz": {"HSE06": -159, "DD-PBE0": -125, "r²SCAN": -122, "PBEsol": -3.1, "PBEsol on the mesh": -61.1}, "core's_part_of_a_in_HSE06_MHz": -70.2, "axial_b_MHz": {"HSE06": 91.6, "DD-PBE0": 87.3, "r²SCAN": 73.2, "PBEsol": 0.1, "PBEsol on the mesh": 52.6}, "principal_values_in_HSE06_MHz": [-251, -251, 23.9], "axis_of_b_in_HSE06": "1.00 0.00 0.00", "quadrupole_coupling_eQVzz/h_MHz": {"HSE06": -33.2, "DD-PBE0": -31.3, "r²SCAN": -28.8, "PBEsol": -0.41, "PBEsol on the mesh": -18.5}, "η_in_HSE06": 0.0}, {"nucleus": "²⁹Si", "count": 4, "place_Å": "1.35 -1.39 -1.37", "from_the_nearest_atom_with_the_most_spin_Å": 2.37, "neighbours": "3 Si at 2.36 Å and 1 Tc at 2.37 Å", "spin_on_each_atom": {"HSE06": -0.015, "DD-PBE0": -0.003, "r²SCAN": -0.009, "PBEsol": 0.002, "PBEsol on the mesh": 0.005}, "spin_in_its_sphere_in_HSE06": {"s": -0.005, "p": -0.017, "d": 0.005}, "isotropic_a_MHz": {"HSE06": 40.6, "DD-PBE0": 30.9, "r²SCAN": 33.7, "PBEsol": 0.19, "PBEsol on the mesh": 20.4}, "axial_b_MHz": {"HSE06": 2.26, "DD-PBE0": 1.29, "r²SCAN": 1.33, "PBEsol": 0.16, "PBEsol on the mesh": 0.84}, "principal_values_in_HSE06_MHz": [45.1, 39.4, 37.3], "axis_of_b_in_HSE06": "0.64 -0.55 -0.55"}, {"nucleus": "²⁹Si", "count": 4, "place_Å": "-0.04 -2.74 -2.72", "from_the_nearest_atom_with_the_most_spin_Å": 3.86, "neighbours": "4 Si at 2.35 to 2.36 Å", "spin_on_each_atom": {"HSE06": 0.018, "DD-PBE0": 0.023, "r²SCAN": 0.024, "PBEsol": 0.003, "PBEsol on the mesh": 0.021}, "spin_in_its_sphere_in_HSE06": {"s": 0.003, "p": 0.008}, "isotropic_a_MHz": {"HSE06": -24.9, "DD-PBE0": -26.7, "r²SCAN": -29.5, "PBEsol": -0.07, "PBEsol on the mesh": -20.0}, "axial_b_MHz": {"HSE06": -2.69, "DD-PBE0": -3.26, "r²SCAN": -3.41, "PBEsol": 0.2, "PBEsol on the mesh": -2.81}, "principal_values_in_HSE06_MHz": [-30.3, -22.3, -22.2], "axis_of_b_in_HSE06": "0.51 0.61 0.61"}, {"nucleus": "²⁹Si", "count": 8, "place_Å": "-2.74 -2.73 0.00", "from_the_nearest_atom_with_the_most_spin_Å": 3.87, "neighbours": "4 Si at 2.35 to 2.36 Å", "spin_on_each_atom": {"HSE06": 0.002, "DD-PBE0": 0.004, "r²SCAN": 0.004, "PBEsol": 0.003, "PBEsol on the mesh": 0.006}, "spin_in_its_sphere_in_HSE06": {"p": 0.002}, "isotropic_a_MHz": {"HSE06": -2.72, "DD-PBE0": -2.93, "r²SCAN": -2.06, "PBEsol": -0.14, "PBEsol on the mesh": -3.72}, "axial_b_MHz": {"HSE06": -0.56, "DD-PBE0": -0.77, "r²SCAN": -0.84, "PBEsol": 0.2, "PBEsol on the mesh": -0.92}, "principal_values_in_HSE06_MHz": [-3.84, -2.23, -2.09], "axis_of_b_in_HSE06": "0.59 0.70 0.40"}, {"nucleus": "²⁹Si", "count": 4, "place_Å": "1.35 4.07 4.09", "from_the_nearest_atom_with_the_most_spin_Å": 5.93, "neighbours": "4 Si at 2.36 Å", "spin_on_each_atom": {"HSE06": 0.003, "DD-PBE0": 0.004, "r²SCAN": 0.004, "PBEsol": 0.004, "PBEsol on the mesh": 0.006}, "spin_in_its_sphere_in_HSE06": {"p": 0.001}, "isotropic_a_MHz": {"HSE06": -1.08, "DD-PBE0": -1.57, "r²SCAN": -1.42, "PBEsol": 0.02, "PBEsol on the mesh": -1.68}, "axial_b_MHz": {"HSE06": -0.32, "DD-PBE0": -0.55, "r²SCAN": -0.56, "PBEsol": 0.25, "PBEsol on the mesh": -0.69}, "principal_values_in_HSE06_MHz": [-1.72, -0.83, -0.68], "axis_of_b_in_HSE06": "0.43 0.64 0.64"}, {"nucleus": "²⁹Si", "count": 4, "place_Å": "-0.01 5.43 -5.44", "from_the_nearest_atom_with_the_most_spin_Å": 7.69, "neighbours": "4 Si at 2.36 Å", "spin_on_each_atom": {"HSE06": 0.002, "DD-PBE0": 0.003, "r²SCAN": 0.003, "PBEsol": 0.005, "PBEsol on the mesh": 0.005}, "isotropic_a_MHz": {"HSE06": -1.21, "DD-PBE0": -1.61, "r²SCAN": -1.74, "PBEsol": 0.15, "PBEsol on the mesh": -1.28}, "axial_b_MHz": {"HSE06": -0.18, "DD-PBE0": -0.32, "r²SCAN": -0.34, "PBEsol": 0.23, "PBEsol on the mesh": -0.5}, "principal_values_in_HSE06_MHz": [-1.56, -1.08, -0.98], "axis_of_b_in_HSE06": "0.70 0.51 -0.51"}], "agreement_between_methods": {"about": "Each is against HSE06. The overlap is 1 − Σ|s − s′|/Σ(|s| + |s′|) over all atoms, and is 1 where their spins are the same. The counts and the mean are over the shells above that have a principal value of 5 MHz or more in HSE06, and the mean is of the changes' sizes, in the principal value whose axis lies nearest to that of HSE06's largest.", "DD-PBE0": {"overlap_of_the_atoms'_spins": 0.89, "shells_with_the_same_sign_of_a": "3 of 3", "same_strongest_shell": true, "mean_change_in_the_largest_principal_value_percent": 17}, "r²SCAN": {"overlap_of_the_atoms'_spins": 0.92, "shells_with_the_same_sign_of_a": "3 of 3", "same_strongest_shell": true, "mean_change_in_the_largest_principal_value_percent": 20}, "PBEsol": {"overlap_of_the_atoms'_spins": 0.07, "shells_with_the_same_sign_of_a": "3 of 3", "same_strongest_shell": true, "mean_change_in_the_largest_principal_value_percent": 100}}, "host_crystal": {"space_group": "Fd-3m", "primitive_cell_Å": ["0.0000 2.7221 -2.7221", "-2.7221 -2.7221 0.0000", "0.0000 2.7221 2.7221"], "supercell_matrix": [[-3, -6, -3], [-3, 0, 3], [-3, 0, -3]], "nearest_image_Å": 16.3}, "run_times": ["a rough start in PBEsol or PBEsol+U, an HSE06 relaxation, and the couplings in HSE06 and then in the three other methods, and in PBEsol on a mesh, in VASP (216 atoms): 17,574 s on 32 vCPUs (AMD EPYC)."]}